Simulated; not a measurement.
{"material": "amorphous Si₁O₁.₄₅N₀.₃₆ on monolayer WSe₂", "family": "amorphous insulators on monolayer channels", "design": {"channel": "WSe2", "host": "Si", "guest": null, "share": 0.5, "nitrogen": 0.2}, "what": "one periodic stack of amorphous Si₁O₁.₄₅N₀.₃₆ and monolayer WSe₂, with two interfaces", "formula": "W12H8N18O77Se24Si50", "method": "A stack is periodic, with one perfect trigonal prismatic sheet of 12 formula units between the two faces of a film of the insulator. The film was melted and quenched alone by the learned potential PET-MAD, with every mass set to 25 u, and four hydrogens on each face, which extra anions balance (two H₂O in an oxide). Restraints kept it within 21 Å, the anions apart, and each hydrogen on an anion near its face. That potential, with D3's dispersion, laid the sheet on the film and set the stack's height. Then r²SCAN+rVV10 relaxed its atoms for up to about eight steps at Γ, and r²SCAN at one other k-point lined up the sheet and the film's middle by the potentials at their atoms. The insulator's edges are medians over 6 cells of the glass alone, which PET-MAD quenched and r²SCAN relaxed. They are from PBE0 with 1/ε∞ of exact exchange, in one snapshot of PET-MAD's zero-point and 300 K vibrations. The sheet is cut from the 2H crystal, as r²SCAN+rVV10 relaxes that. Its edges are the free sheet's in HSE06, each moved as spin–orbit coupling moves r²SCAN's. The code is our DFT code, but for the crystal, the spin–orbit shifts and the glass's ε∞, which are VASP's.", "check_against_measurements": {"summary": "This method failed its check, against 20 barriers for holes by photoemission on MoS₂ and WS₂ of one or more layers. A change of insulator was 1.31 eV off (root mean square), where 0.5 was allowed and predicting no change gives 1.28. The values were 1.0 eV off, and the worst, one each of TiO₂ and ZnO, 2.5 eV. Three changes of channel on silica were 0.95 eV off, against 0.57. Six conduction edges by internal photoemission were from 0.4 eV too low to 1.4 eV too high. These figures are from before hydrogen was tethered to the anions in the melt. The channel's gap, which the barrier for electrons subtracts, is unchecked, as are the density, the permittivity and the bonds.", "properties": {}}, "caveats": ["The barriers rest on the dipoles of the film's faces, which the potential and the assumed amount of hydrogen set, and the standard errors leave that out. The potential feels no long-range field, and nothing keeps a film unpolarised. So a stack's barriers are for the film's middle, between faces whose own can differ by 2 eV. An insulator that is grown on a sheet may meet it quite differently, and its screening of the sheet's gap isn't included.", "A stack has a gap if r²SCAN gives it over 0.3 eV at its one k-point. The others are averaged in, and the mean is unsound if they are the majority.", "By our own rule, a cell is partly crystallised if its cations' strongest Bragg peak is over half a perfect crystal's. Glassy ones have 0.15 to 0.4 of it, and some lie between.", "The hybrid's gaps of these glasses can miss those of real films by about 2 eV either way. Silica's is 9.9 eV against a measured 8.9 (Afanas'ev and Stesmans, 2000).", "The quick quench leaves defects in some films, such as molecules of water, or silicon with under four anions."], "against_photoemission": "This very pair wasn't compared. In the check's SiO₂ on multilayer WSe₂, the insulator's conduction edge over the channel's valence edge is 0.41 eV below one group's measured value. Nitrogen moves the valence edge, and this design may miss by another amount.", "this_stack": {"electron_barrier_ev": 2.478, "hole_barrier_ev": 3.16, "r2scan_gap_at_one_k_point_ev": 0.039}, "mean_of_all_stacks": {"electron_barrier_ev": 2.027, "hole_barrier_ev": 3.606, "percent_with_a_gap": 75.0}, "partly_crystallised": false, "strongest_bragg_peak_of_the_cations": 0.214, "closest_pair_across_without_hydrogen": {"atoms": "Se–O", "angstrom": 2.85}, "hydrogens_on_no_anion": 0, "oxygens_with_two_or_more_hydrogens": 0, "silicons_with_under_four_anions": 4, "quench_ps": 14.1, "structure_from_learned_potential": {"lattice_angstrom": [[11.424, 0.0, 0.0], [-5.712, 9.894, 0.0], [0.0, 0.0, 27.334]], "sites_fractional": [["W", 0.1699, 0.6561, 0.0641], ["Se", 0.8372, 0.3234, 0.0049], ["Se", 0.8374, 0.3235, 0.1268], ["W", 0.3364, 0.9902, 0.065], ["Se", 0.0027, 0.6584, 0.0049], ["Se", 0.0054, 0.6579, 0.1261], ["W", 0.1699, 0.1565, 0.0657], ["Se", 0.8374, 0.8243, 0.0046], ["Se", 0.8367, 0.8239, 0.1267], ["W", 0.3373, 0.4897, 0.0649], ["Se", 0.0036, 0.1567, 0.0046], ["Se", 0.0033, 0.1569, 0.1267], ["W", 0.5052, 0.8233, 0.0641], ["Se", 0.1699, 0.4888, 0.0039], ["Se", 0.1711, 0.4912, 0.1257], ["W", 0.5037, 0.324, 0.0658], ["Se", 0.17, 0.9906, 0.0045], ["Se", 0.1712, 0.9905, 0.1266], ["W", 0.6708, 0.6571, 0.0654], ["Se", 0.3371, 0.3223, 0.0045], ["Se", 0.3366, 0.3238, 0.1265], ["W", 0.8369, 0.9903, 0.0657], ["Se", 0.5048, 0.6561, 0.0037], ["Se", 0.5036, 0.6573, 0.1257], ["W", 0.6716, 0.157, 0.0656], ["Se", 0.3378, 0.8247, 0.0034], ["Se", 0.3368, 0.8209, 0.1235], ["W", 0.8378, 0.4906, 0.0658], ["Se", 0.5055, 0.1579, 0.0058], ["Se", 0.5032, 0.156, 0.1258], ["W", 0.0037, 0.8249, 0.0658], ["Se", 0.6712, 0.4899, 0.0048], ["Se", 0.671, 0.4909, 0.1266], ["W", 0.0038, 0.3235, 0.0656], ["Se", 0.6722, 0.9919, 0.0042], ["Se", 0.6692, 0.9893, 0.1264], ["O", 0.8505, 0.5873, 0.3535], ["O", 0.4741, 0.3319, 0.6176], ["O", 0.5335, 0.4948, 0.3613], ["Si", 0.5932, 0.4903, 0.6284], ["O", 0.3257, 0.1329, 0.2393], ["O", 0.2011, 0.411, 0.5051], ["N", 0.6579, 0.1733, 0.9162], ["Si", 0.481, 0.8145, 0.4213], ["O", 0.293, 0.4672, 0.6771], ["N", 0.0817, 0.9165, 0.5013], ["Si", 0.3015, 0.3573, 0.4883], ["N", 0.7485, 0.0256, 0.5368], ["O", 0.6932, 0.1762, 0.3369], ["Si", 0.5121, 0.1157, 0.8835], ["O", 0.4635, 0.1981, 0.7304], ["O", 0.5281, 0.7034, 0.4137], ["Si", 0.0332, 0.7649, 0.6159], ["Si", 0.9513, 0.111, 0.7185], ["Si", 0.7913, 0.2194, 0.654], ["O", 0.8919, 0.6679, 0.8439], ["Si", 0.9858, 0.7608, 0.4717], ["O", 0.1512, 0.2326, 0.6319], ["O", 0.9666, 0.9772, 0.705], ["O", 0.0803, 0.5141, 0.5574], ["N", 0.0517, 0.5872, 0.8057], ["N", 0.8856, 0.1767, 0.2781], ["N", 0.0266, 0.799, 0.7613], ["Si", 0.9432, 0.5187, 0.3616], ["N", 0.2392, 0.1051, 0.3344], ["O", 0.3652, 0.9325, 0.2141], ["Si", 0.7837, 0.913, 0.5686], ["O", 0.1261, 0.8949, 0.8551], ["O", 0.0929, 0.1223, 0.2583], ["O", 0.8009, 0.6772, 0.253], ["O", 0.4969, 0.815, 0.7811], ["Si", 0.1784, 0.3055, 0.7879], ["Si", 0.7321, 0.7487, 0.2847], ["O", 0.5297, 0.5855, 0.6403], ["O", 0.9004, 0.3644, 0.6309], ["Si", 0.9145, 0.0604, 0.8232], ["O", 0.2499, 0.9041, 0.3841], ["O", 0.4815, 0.9751, 0.7167], ["O", 0.1007, 0.6375, 0.3614], ["O", 0.3881, 0.4489, 0.4432], ["O", 0.7494, 0.7816, 0.5368], ["Si", 0.2162, 0.9393, 0.5401], ["O", 0.2212, 0.1986, 0.4771], ["Si", 0.0687, 0.92, 0.7153], ["Si", 0.3244, 0.2057, 0.7324], ["Si", 0.9286, 0.5459, 0.8483], ["O", 0.475, 0.1322, 0.3857], ["O", 0.3526, 0.533, 0.3484], ["O", 0.9251, 0.9192, 0.8211], ["O", 0.5763, 0.1759, 0.2392], ["O", 0.3037, 0.7135, 0.8452], ["Si", 0.8642, 0.2946, 0.4289], ["O", 0.9887, 0.5431, 0.902], ["Si", 0.4671, 0.8167, 0.8398], ["O", 0.701, 0.1888, 0.4332], ["Si", 0.3409, 0.0401, 0.353], ["Si", 0.8909, 0.1449, 0.5128], ["O", 0.9267, 0.603, 0.6213], ["Si", 0.4023, 0.8594, 0.5163], ["Si", 0.19, 0.7499, 0.402], ["O", 0.3923, 0.3646, 0.5358], ["O", 0.6428, 0.1692, 0.7831], ["O", 0.9159, 0.2414, 0.3831], ["Si", 0.4015, 0.6096, 0.6516], ["Si", 0.0884, 0.0517, 0.4718], ["Si", 0.8071, 0.6834, 0.5553], ["O", 0.3086, 0.2751, 0.7827], ["O", 0.8593, 0.0705, 0.7671], ["N", 0.9288, 0.2948, 0.4863], ["N", 0.1038, 0.252, 0.729], ["O", 0.813, 0.9059, 0.2652], ["O", 0.6792, 0.4796, 0.674], ["O", 0.5637, 0.6402, 0.2798], ["O", 0.9353, 0.0117, 0.5912], ["N", 0.8916, 0.1473, 0.6643], ["O", 0.3409, 0.6399, 0.6034], ["Si", 0.6656, 0.3072, 0.8102], ["O", 0.1395, 0.6058, 0.643], ["Si", 0.8739, 0.7338, 0.3688], ["O", 0.7563, 0.7519, 0.3438], ["O", 0.9189, 0.7926, 0.5929], ["Si", 0.9871, 0.8215, 0.8222], ["N", 0.2459, 0.7189, 0.7492], ["Si", 0.2119, 0.5977, 0.8036], ["O", 0.9128, 0.4089, 0.3197], ["O", 0.6934, 0.4165, 0.7657], ["O", 0.6778, 0.1311, 0.6136], ["O", 0.8013, 0.3952, 0.8417], ["O", 0.9183, 0.5111, 0.707], ["Si", 0.9343, 0.065, 0.2824], ["O", 0.9952, 0.2434, 0.563], ["Si", 0.6895, 0.0661, 0.8849], ["N", 0.1655, 0.796, 0.5791], ["O", 0.2129, 0.0441, 0.7304], ["O", 0.9022, 0.4476, 0.4159], ["O", 0.5558, 0.9479, 0.3872], ["O", 0.4819, 0.9343, 0.5666], ["O", 0.9608, 0.07, 0.4872], ["N", 0.82, 0.0597, 0.8683], ["Si", 0.8593, 0.2453, 0.326], ["O", 0.2923, 0.7067, 0.5275], ["O", 0.885, 0.7551, 0.428], ["O", 0.3651, 0.0666, 0.9085], ["O", 0.5486, 0.7565, 0.8701], ["O", 0.0166, 0.8474, 0.3451], ["Si", 0.4529, 0.5051, 0.3115], ["Si", 0.4194, 0.0653, 0.2493], ["Si", 0.6341, 0.9968, 0.5828], ["Si", 0.0777, 0.007, 0.3575], ["O", 0.6858, 0.548, 0.5796], ["N", 0.5245, 0.9752, 0.8612], ["Si", 0.2276, 0.3065, 0.6847], ["O", 0.447, 0.735, 0.6894], ["O", 0.5337, 0.2408, 0.8455], ["Si", 0.2487, 0.1829, 0.2781], ["Si", 0.5636, 0.135, 0.7306], ["O", 0.3967, 0.0039, 0.3041], ["Si", 0.6057, 0.11, 0.3858], ["Si", 0.4497, 0.5466, 0.3959], ["N", 0.2238, 0.4637, 0.7998], ["O", 0.3182, 0.7329, 0.4146], ["Si", 0.2114, 0.6585, 0.5817], ["Si", 0.9946, 0.1588, 0.6154], ["O", 0.0818, 0.022, 0.4153], ["O", 0.8819, 0.651, 0.5117], ["Si", 0.416, 0.813, 0.7321], ["O", 0.9701, 0.0464, 0.3389], ["Si", 0.9802, 0.5177, 0.65], ["Si", 0.7455, 0.4167, 0.7105], ["N", 0.3615, 0.3606, 0.2768], ["O", 0.0804, 0.8415, 0.6682], ["Si", 0.374, 0.2474, 0.5735], ["O", 0.6669, 0.8863, 0.6093], ["O", 0.5114, 0.8695, 0.477], ["O", 0.3278, 0.9425, 0.501], ["O", 0.0697, 0.1882, 0.825], ["N", 0.7023, 0.2512, 0.696], ["Si", 0.0617, 0.3905, 0.526], ["N", 0.2827, 0.0888, 0.5695], ["Si", 0.0902, 0.6936, 0.7584], ["O", 0.0914, 0.7197, 0.449], ["H", 0.3532, 0.854, 0.2313], ["H", 0.6409, 0.1711, 0.261], ["H", 0.7787, 0.5882, 0.2638], ["H", 0.3985, 0.3799, 0.242], ["H", 0.5331, 0.6697, 0.8596], ["H", 0.9355, 0.459, 0.9193], ["H", 0.2916, 0.0545, 0.8875], ["H", 0.1639, 0.8399, 0.8653]]}, "structure_after_r2scan": {"lattice_angstrom": [[11.424, 0.0, 0.0], [-5.712, 9.894, 0.0], [0.0, 0.0, 27.334]], "sites_fractional": [["W", 0.1374, 0.641, 0.0659], ["Se", 0.8059, 0.3102, 0.0058], ["Se", 0.805, 0.3092, 0.129], ["W", 0.3042, 0.976, 0.0669], ["Se", 0.9698, 0.6431, 0.0061], ["Se", 0.9723, 0.6419, 0.1283], ["W", 0.1387, 0.1419, 0.0677], ["Se", 0.8051, 0.8103, 0.0062], ["Se", 0.8046, 0.8097, 0.129], ["W", 0.3043, 0.4758, 0.0669], ["Se", 0.9721, 0.1416, 0.006], ["Se", 0.9721, 0.1418, 0.1292], ["W", 0.4706, 0.8081, 0.0666], ["Se", 0.1363, 0.473, 0.0055], ["Se", 0.1373, 0.4755, 0.128], ["W", 0.4713, 0.3096, 0.0674], ["Se", 0.1373, 0.9753, 0.006], ["Se", 0.1386, 0.9751, 0.129], ["W", 0.6394, 0.6427, 0.0674], ["Se", 0.3045, 0.3084, 0.006], ["Se", 0.3049, 0.3099, 0.1286], ["W", 0.8055, 0.9771, 0.0676], ["Se", 0.4723, 0.6417, 0.0058], ["Se", 0.4714, 0.6424, 0.1281], ["W", 0.641, 0.1432, 0.0671], ["Se", 0.3046, 0.8096, 0.0048], ["Se", 0.3019, 0.8063, 0.1267], ["W", 0.8038, 0.4755, 0.0675], ["Se", 0.4739, 0.1435, 0.0068], ["Se", 0.4725, 0.143, 0.1274], ["W", 0.9707, 0.809, 0.0677], ["Se", 0.6379, 0.4755, 0.0059], ["Se", 0.6377, 0.4756, 0.1289], ["W", 0.9701, 0.3065, 0.0676], ["Se", 0.6385, 0.9751, 0.0058], ["Se", 0.6369, 0.9746, 0.1285], ["O", 0.8611, 0.5944, 0.3534], ["O", 0.488, 0.3401, 0.6177], ["O", 0.5455, 0.4995, 0.3611], ["Si", 0.605, 0.4985, 0.6293], ["O", 0.3325, 0.1319, 0.2378], ["O", 0.2137, 0.4166, 0.5071], ["N", 0.6441, 0.1529, 0.9158], ["Si", 0.4914, 0.8183, 0.4209], ["O", 0.3032, 0.4668, 0.6776], ["N", 0.0937, 0.9237, 0.5013], ["Si", 0.3136, 0.3637, 0.4888], ["N", 0.7573, 0.0326, 0.5364], ["O", 0.7068, 0.1789, 0.3364], ["Si", 0.5011, 0.1084, 0.8814], ["O", 0.4677, 0.2021, 0.7323], ["O", 0.5378, 0.707, 0.4126], ["Si", 0.0476, 0.7735, 0.6153], ["Si", 0.956, 0.1103, 0.718], ["Si", 0.798, 0.2233, 0.6551], ["O", 0.8923, 0.6674, 0.8445], ["Si", 0.9974, 0.7684, 0.4717], ["O", 0.1575, 0.2335, 0.6329], ["O", 0.9753, 0.9803, 0.7032], ["O", 0.0886, 0.5196, 0.5567], ["N", 0.0358, 0.5712, 0.802], ["N", 0.9008, 0.1846, 0.2782], ["N", 0.0149, 0.7866, 0.7581], ["Si", 0.9531, 0.5253, 0.3614], ["N", 0.2516, 0.1101, 0.3335], ["O", 0.4261, 0.9629, 0.2121], ["Si", 0.7911, 0.9195, 0.5684], ["O", 0.1348, 0.8855, 0.8492], ["O", 0.1046, 0.128, 0.2576], ["O", 0.8174, 0.6881, 0.2539], ["O", 0.4794, 0.8012, 0.7801], ["Si", 0.1781, 0.3064, 0.7889], ["Si", 0.7436, 0.7552, 0.2851], ["O", 0.5402, 0.5921, 0.642], ["O", 0.9077, 0.3713, 0.6339], ["Si", 0.9156, 0.0561, 0.8222], ["O", 0.2626, 0.9092, 0.3821], ["O", 0.4783, 0.9747, 0.719], ["O", 0.1111, 0.6426, 0.3612], ["O", 0.3961, 0.4534, 0.4426], ["O", 0.7589, 0.7877, 0.5373], ["Si", 0.2298, 0.9462, 0.5394], ["O", 0.2318, 0.2051, 0.478], ["Si", 0.0721, 0.9173, 0.7158], ["Si", 0.3242, 0.2021, 0.735], ["Si", 0.9281, 0.5452, 0.8489], ["O", 0.4882, 0.1367, 0.3849], ["O", 0.3626, 0.5346, 0.3473], ["O", 0.9339, 0.9202, 0.8212], ["O", 0.5905, 0.2156, 0.2421], ["O", 0.286, 0.7123, 0.8435], ["Si", 0.8767, 0.301, 0.4286], ["O", 0.0007, 0.5555, 0.9013], ["Si", 0.4498, 0.8073, 0.8382], ["O", 0.7143, 0.1919, 0.4324], ["Si", 0.3544, 0.0459, 0.3516], ["Si", 0.9009, 0.1502, 0.5124], ["O", 0.939, 0.6112, 0.6212], ["Si", 0.4134, 0.8644, 0.5156], ["Si", 0.2013, 0.7561, 0.4015], ["O", 0.4084, 0.3718, 0.5351], ["O", 0.6474, 0.1723, 0.7846], ["O", 0.9318, 0.2507, 0.3826], ["Si", 0.4072, 0.6106, 0.6515], ["Si", 0.0996, 0.0583, 0.4719], ["Si", 0.8197, 0.6922, 0.5556], ["O", 0.309, 0.2773, 0.7838], ["O", 0.8618, 0.0666, 0.7662], ["N", 0.9416, 0.301, 0.4858], ["N", 0.1069, 0.2533, 0.7296], ["O", 0.824, 0.9133, 0.2655], ["O", 0.6919, 0.4874, 0.6752], ["O", 0.5765, 0.6448, 0.2798], ["O", 0.9437, 0.0175, 0.5903], ["N", 0.8973, 0.1501, 0.6643], ["O", 0.3481, 0.6354, 0.6017], ["Si", 0.6682, 0.3089, 0.8123], ["O", 0.1522, 0.6118, 0.642], ["Si", 0.8852, 0.7414, 0.3689], ["O", 0.7676, 0.7599, 0.3442], ["O", 0.9336, 0.8016, 0.5924], ["Si", 0.9897, 0.8165, 0.8195], ["N", 0.2298, 0.7069, 0.7461], ["Si", 0.2004, 0.595, 0.801], ["O", 0.9224, 0.4152, 0.3192], ["O", 0.7042, 0.4216, 0.7677], ["O", 0.6865, 0.1394, 0.6135], ["O", 0.7959, 0.394, 0.8477], ["O", 0.9356, 0.5287, 0.7082], ["Si", 0.9481, 0.0699, 0.2823], ["O", 0.004, 0.2492, 0.5634], ["Si", 0.6815, 0.0571, 0.8793], ["N", 0.1782, 0.8017, 0.5781], ["O", 0.2136, 0.0401, 0.7355], ["O", 0.9115, 0.4528, 0.4153], ["O", 0.567, 0.9512, 0.3864], ["O", 0.4908, 0.9401, 0.566], ["O", 0.9703, 0.0749, 0.4867], ["N", 0.8137, 0.0507, 0.8661], ["Si", 0.8723, 0.253, 0.3265], ["O", 0.3041, 0.7113, 0.5266], ["O", 0.8963, 0.7631, 0.4281], ["O", 0.3558, 0.0583, 0.9068], ["O", 0.5285, 0.749, 0.8709], ["O", 0.0276, 0.854, 0.3449], ["Si", 0.4652, 0.5085, 0.3109], ["Si", 0.4422, 0.0834, 0.2485], ["Si", 0.6431, 0.0049, 0.5824], ["Si", 0.0912, 0.014, 0.3575], ["O", 0.6998, 0.5579, 0.5813], ["N", 0.5157, 0.9709, 0.8567], ["Si", 0.2326, 0.3059, 0.686], ["O", 0.4434, 0.7371, 0.6878], ["O", 0.5317, 0.2396, 0.8457], ["Si", 0.2612, 0.1872, 0.277], ["Si", 0.5655, 0.1354, 0.7322], ["O", 0.4118, 0.0137, 0.3022], ["Si", 0.6178, 0.1131, 0.3853], ["Si", 0.4594, 0.55, 0.3952], ["N", 0.2224, 0.4648, 0.801], ["O", 0.3284, 0.7374, 0.4144], ["Si", 0.2229, 0.663, 0.5806], ["Si", 0.0018, 0.1626, 0.6158], ["O", 0.0959, 0.0299, 0.4152], ["O", 0.8927, 0.6583, 0.5116], ["Si", 0.4021, 0.8065, 0.7309], ["O", 0.9838, 0.0546, 0.3388], ["Si", 0.9936, 0.5265, 0.649], ["Si", 0.7521, 0.4203, 0.7121], ["N", 0.3766, 0.3644, 0.2756], ["O", 0.0958, 0.8494, 0.6676], ["Si", 0.3902, 0.2543, 0.573], ["O", 0.6754, 0.8943, 0.6094], ["O", 0.523, 0.8743, 0.4764], ["O", 0.3389, 0.9471, 0.4997], ["O", 0.0681, 0.1882, 0.8254], ["N", 0.7088, 0.2549, 0.6978], ["Si", 0.0725, 0.3957, 0.5261], ["N", 0.2986, 0.0954, 0.5693], ["Si", 0.0634, 0.6667, 0.7512], ["O", 0.1022, 0.7269, 0.4483], ["H", 0.3838, 0.8757, 0.2276], ["H", 0.6638, 0.2087, 0.2568], ["H", 0.7948, 0.5978, 0.263], ["H", 0.4191, 0.3821, 0.2417], ["H", 0.5152, 0.6619, 0.8617], ["H", 0.988, 0.4705, 0.9132], ["H", 0.2758, 0.0233, 0.8862], ["H", 0.174, 0.8279, 0.8533]]}, "definitions": "The barrier for holes is the channel's valence edge less the insulator's, and that for electrons is the insulator's conduction edge less the channel's. By our own rule, the glass's valence edge passes over one filled level for every 20 anions, which in oxides usually puts it 0.2 to 0.7 eV under the highest, and with nitrogen can put it further. Its conduction edge passes over up to as many empty levels that are spread over fewer than ten atoms.", "run_times": ["r²SCAN and HSE06 on the channel in our DFT code, 2 runs (3 to 12 atoms): 24 to 45 s each on 16 vCPUs (AMD EPYC, Intel Xeon).", "melt, quench and vibrations of the glass with PET-MAD, 6 runs (121 atoms): 1,526 to 1,768 s each on 4 vCPUs (Intel Xeon).", "r²SCAN relaxation of the glass in our DFT code, 6 runs (121 atoms): 119 to 493 s each on 16 vCPUs (AMD EPYC, Intel Xeon).", "levels of the glass in our DFT code, once with HSE06 and twice with dielectric-dependent PBE0, 6 runs (121 atoms): 172 to 542 s each on 16 vCPUs (AMD EPYC, Intel Xeon).", "melt and quench of the film with PET-MAD, 16 runs (153 atoms): 1,335 to 2,993 s each on 4 vCPUs (AMD EPYC, Intel Xeon).", "relaxation of the sheet on the film with PET-MAD and D3, 16 runs (189 atoms): 629 to 1,672 s each on 4 vCPUs (AMD EPYC).", "r²SCAN+rVV10 relaxation of the stack in our DFT code, 16 runs (189 atoms): 89 to 217 s each on 16 vCPUs (AMD EPYC, Intel Xeon)."]}